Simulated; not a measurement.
{"formula": "ZrP2S6", "space_group": "Fdd2", "property": "lattice thermal conductivity", "of": {"temperature_K": 300}, "method": {"name": "the phonons' Boltzmann equation by relaxation times, with three-phonon and isotope scattering, and wave-like tunnelling between branches, on forces from r²SCAN+rVV10", "program": "The DFT code and phono3py 4.13, with our own scripts for the force constants", "known_error": "In our tests near 300 K, some in PBEsol, crystals that were too anharmonic for this method or had imaginary modes came out at 0.3 to 4 times the measured value."}, "notes": ["The crystal is taken as perfectly ordered, and any mixing of its elements on one kind of site, as in a solid solution, would usually lower the conductivity, and greatly if their masses differ widely.", "An element's sites are numbered in the order in which the structure lists them.", "Wavevectors q are in the reciprocal axes of the conventional cell.", "The remaining notes are on the crystal's structure and ground state.", "The gap in r²SCAN+rVV10 is typically 20 to 30% too narrow, by our tests."], "caution": "Some of these results are doubtful; see the notes after them.", "structure": {"cell": {"a": 7.651, "b": 11.427, "c": 21.806}, "sites": [["Zr", "8a", 0, 0, 0], ["P", "16b", 0.1116, 0.062, 0.1613], ["S", "16b", 0.0148, 0.2229, 0.9844], ["S", "16b", 0.006, 0.224, 0.1696], ["S", "16b", 0.0116, 0.2762, 0.3316]], "relaxed_in": "r²SCAN+rVV10", "starting_structure": "a guess, made by putting other elements into another crystal's structure, and relaxing or resizing it with learned potentials"}, "values": {"conductivity_W_per_m_K": null}, "ground_state": {"method": "r²SCAN+rVV10", "program": "dft", "energy_above_hull_meV_per_atom": 16, "magnetic_order": "none"}, "notes_on_the_results": {"notes": ["The conductivity isn't settled, since the fitted force constants give imaginary phonons, among them one of 9i cm⁻¹ at q = (0, 0, 2/3) (in the Brillouin zone of Fdd2), moving the atoms mostly along a, with 59% of its kinetic energy on S (23% on S1 and 18% on S3), 25% on Zr and 16% on P, which may be the fit's error or a real instability.", "With the imaginary modes simply left out, phono3py gives 2.0 W/(m K) at 300 K, as a mean over directions, with principal values from 1.2 to 2.5. That is by relaxation times and tunnelling, and without four-phonon scattering. It may be far off, and counts as no value. In our test in DFT, five real crystals with modes of up to 110i cm⁻¹ came out at 0.3 to 1.9 times their measured conductivities.", "Its harmonic spectrum, by frozen waves, leaves it unsettled whether any mode is imaginary. The lowest came out at 5i cm⁻¹ at q = (0, 0, 2/3).", "The remaining notes are on the crystal's structure and ground state.", "The crystal lies 16 meV per atom above another structure of this formula, one from the Materials Project in space group P4_2/m."]}, "run_times": {"this_property": ["Drawing of randomly displaced supercells: 2 s on 4 vCPUs (Intel Xeon).", "r²SCAN+rVV10 single point, 82 runs: from 8 s (54 atoms, 6 k-points) to 27 s (90 atoms, 2×2×2 k-mesh) on 16 vCPUs, summing to 21 min.", "r²SCAN DFPT permittivity and Born charges with their ground state (18 atoms, 32 k-points, further k-points of its own for the field's response): 24 s on 16 vCPUs (AMD EPYC).", "phono3py, harmonic phonons, after a fit of force constants to given forces (18 atoms, 420 q-points): 92 s on 16 vCPUs (Intel Xeon).", "phono3py, phonon Boltzmann transport by relaxation times with three-phonon scattering, after a fit of force constants to given forces (18 atoms, 420 q-points): 3.7 min on 16 vCPUs (Intel Xeon).", "Together these used 7.0 vCPU-hours."]}}